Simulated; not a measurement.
{"formula": "Sc2TiP3", "space_group": "C2/m", "property": "orbital make-up of the electronic states", "method": {"name": "r²SCAN, with Löwdin's projections of the states", "program": "our DFT code", "known_error": "In our tests on 61 crystals, our DFT code and VASP agreed within 0.05 eV on a centre and 1 point on a share nine times in ten, but another choice of orbitals often changes a share by 10 to 60% of itself, and typically moves a centre by 0.1 eV, or by 0.3 for an early metal's d and 0.7 for a metal's p."}, "notes": ["Our DFT code projects the states on free atoms' orbitals, made orthogonal by Löwdin's method, and our own script averages over energy, so counts and shares are approximate.", "A shell's centre is the mean energy of the middle 80% of its filled states, over all its element's atoms, and its marks are the means around their 10% and 90% points. Its count includes its share of the bonds, so a formally empty shell has one too.", "Energies are from the Fermi level, and states are counted down to −17 eV. A shell may have gaps between its marks, so its centre is a mean and needn't be a level. Weight in a distant band can pull a mark far out, and the centre too.", "Densities of states are of both spins, and are converged to about 5%, except beside narrow peaks and in dips. Those at the Fermi level are averaged over about 0.1 eV, so beside a steep edge they take in its tail.", "The rest of the states lies in shells that aren't named, such as most elements' outer s, or in no orbital, as between the atoms. Most metals' empty p shells aren't projected on, so their neighbours' counts and shares take in part of that weight.", "The d shell of Sc is wide enough to take in part of the neighbours' states, so its weight in the filled states and at the Fermi level can be too high."], "values": {"filled_shells": {"Sc 3d": {"electrons_per_atom": 1.9, "centre_eV": null, "lower_mark_eV": null, "upper_mark_eV": -1.1}, "Ti 3d": {"electrons_per_atom": 2.8, "centre_eV": -2.94, "lower_mark_eV": null, "upper_mark_eV": -0.5}, "P 3p": {"electrons_per_atom": 4.0, "centre_eV": -3.4, "lower_mark_eV": -5.0, "upper_mark_eV": -1.9}}, "states_at_the_fermi_level_per_eV_per_atom": 0.37, "mean_states_per_eV_per_atom_in_ranges_from_the_fermi_level": {"−1.5 to 0 eV": 0.18, "−0.3 to 0 eV": 0.28, "0 to 0.3 eV": 0.48, "0 to 1.5 eV": 0.69}, "shares_at_the_fermi_level_percent": {"Ti 3d": 53, "Sc 3d": 28, "P 3p": 13, "the rest": 6}, "states_at_the_fermi_level_per_eV_per_atom_of_its_element": {"Sc 3d": 0.31, "Ti 3d": 1.17, "P 3p": 0.098}}, "structure": {"cell": {"a": 6.353, "b": 11.004, "c": 6.376, "beta": 109.41}, "sites": [["Sc", "2a", 0, 0, 0], ["Sc", "2d", 0, 0.5, 0.5], ["Sc", "4g", 0, 0.3361, 0], ["Ti", "4h", 0, 0.1669, 0.5], ["P", "4i", 0.238, 0, 0.7385], ["P", "8j", 0.249, 0.1707, 0.2594]], "relaxed_in": "r²SCAN", "starting_structure": "a calculated one from the Alexandria database"}, "ground_state": {"method": "r²SCAN", "program": "our DFT code", "energy_above_hull_meV_per_atom": 40, "magnetic_order": "none"}, "notes_on_the_results": {"notes": ["Part of Sc 3d lies far down, among the s bands, which pull its lower mark down to −8.3 eV, and can pull its centre too, which comes out at −3.18 eV, so neither is given as a value.", "Part of Ti 3d lies far down, among the s bands, which pull its lower mark down to −6.7 eV, so that isn't given as a value.", "Within 1.5 eV of the Fermi level the density of states, per eV and atom and averaged over about 0.1 eV, is highest (0.99) at the upper end of that range. Within 1.5 eV of the Fermi level it is lowest (0.13) at −1.00 eV."]}, "run_times": {"this_property": ["Our DFT code, r²SCAN single point with density of states (12 atoms, 294 k-points, 1,859-point k-mesh for the density of states): 46 s on 16 vCPUs (AMD EPYC)."]}}